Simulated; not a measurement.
{"formula": "TlVTeO6", "space_group": "P312", "property": "spin–orbit splittings at the band edges", "method": {"name": "r²SCAN with spin–orbit coupling", "program": "dft", "known_error": "In our tests on 11 semiconductors with no atom heavier than tellurium, r²SCAN's split-off energies were typically 5% under the measured ones (in Carrier and Wei, arXiv:cond-mat/0403409), while its gaps are usually too narrow, and its spin splittings have had only one test against measurement (Sakano et al., arXiv:1205.3005)."}, "notes": ["The bands, and so the gap, were made self-consistent with spin–orbit coupling, with no atom moved."], "caution": "The crystal's structure or ground state is in some doubt; see the notes after the results.", "structure": {"cell": {"a": 5.122, "c": 6.125}, "sites": [["Tl", "1a", 0, 0, 0], ["V", "1d", "1/3", "2/3", 0.5], ["Te", "1f", "2/3", "1/3", 0.5], ["O", "6l", 0.0072, 0.3977, 0.6759]], "relaxed_in": "r²SCAN", "starting_structure": "a calculated one from the Alexandria database"}, "values": {"r²SCAN_gap_without_the_coupling_eV": 0.49, "r²SCAN_gap_with_the_coupling_eV": 0.49, "valence_top_at": "A", "conduction_bottom_at": "A", "valence_spin_splitting_meV": 0, "valence_spin_splitting_coefficient_α_eV_Å": "under 0.05", "conduction_spin_splitting_meV": 0, "conduction_spin_splitting_coefficient_α_eV_Å": "under 0.05"}, "ground_state": {"method": "r²SCAN", "program": "dft", "energy_above_hull_meV_per_atom": 72, "magnetic_order": "none"}, "notes_on_the_results": {"notes": ["Without the coupling, neither edge is a threefold level that lies clear of the other bands, so no split-off energy is given.", "Spins at the valence edge: the band's two branches lie within 1 meV of each other. Near A they have no splitting that is linear in k, or one with a coefficient under 0.05 eV Å. The fit gives about 0.015, which is too small to be resolved here.", "Spins at the conduction edge: the band's two branches lie within 1 meV of each other. Near A they have no splitting that is linear in k, or one with a coefficient under 0.05 eV Å. The fit gives about 0.005, which is too small to be resolved here.", "The remaining notes are on the crystal's structure and ground state.", "The crystal lies 72 meV per atom above another structure of this formula, one built by analogy with a form of CsVTeO₆, in space group Ima2.", "In r²SCAN, a gap as narrow as this crystal's is often half the real one, or less."]}, "run_times": {"this_property": ["r²SCAN+SOC single point with band energies (9 atoms, 150 k-points, with a search for the band edges over many further k-points): 14 s on 16 vCPUs (Intel Xeon)."]}}